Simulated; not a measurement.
{"formula": "C20H34N4O8", "space_group": "P-1", "property": "band gap", "method": {"name": "HSE06, without phonons or spin–orbit coupling, but for the values that name the coupling", "program": "dft", "known_error": "In our tests on crystals of molecules or rare-gas atoms, HSE06's gap was 2 to 4.6 eV narrower than our G₀W₀'s and 3.8 narrower than one measured band gap, though 0.3 above one edge of absorption."}, "notes": ["Coordinates of k are in the reciprocal axes of the conventional cell."], "structure": {"cell": {"a": 6.423, "b": 7.608, "c": 11.368, "alpha": 77.79, "beta": 76.87, "gamma": 79.73}, "sites": [["C", "2i", 0.044, 0.0205, 0.2764], ["C", "2i", 0.1452, 0.1938, 0.2275], ["C", "2i", 0.1737, 0.9477, 0.636], ["C", "2i", 0.2115, 0.6212, 0.7434], ["C", "2i", 0.275, 0.6848, 0.1], ["C", "2i", 0.2841, 0.1178, 0.5958], ["C", "2i", 0.3135, 0.9885, 0.9624], ["C", "2i", 0.3212, 0.7894, 0.6942], ["C", "2i", 0.392, 0.8476, 0.0485], ["C", "2i", 0.4202, 0.1388, 0.9138], ["H", "2i", 0.0204, 0.9651, 0.1997], ["H", "2i", 0.0052, 0.2824, 0.5558], ["H", "2i", 0.0445, 0.6994, 0.9065], ["H", "2i", 0.0613, 0.4579, 0.1323], ["H", "2i", 0.1598, 0.9211, 0.3209], ["H", "2i", 0.1445, 0.9145, 0.5521], ["H", "2i", 0.1837, 0.2465, 0.301], ["H", "2i", 0.1693, 0.5693, 0.6705], ["H", "2i", 0.1657, 0.9799, 0.9348], ["H", "2i", 0.2379, 0.3863, 0.5179], ["H", "2i", 0.2928, 0.1726, 0.1597], ["H", "2i", 0.3161, 0.5161, 0.7918], ["H", "2i", 0.3172, 0.6, 0.337], ["H", "2i", 0.3732, 0.8285, 0.7691], ["H", "2i", 0.3584, 0.2456, 0.8461], ["H", "2i", 0.3936, 0.703, 0.4207], ["H", "2i", 0.4671, 0.7568, 0.6277], ["O", "2i", 0.121, 0.6701, 0.0513], ["O", "2i", 0.2969, 0.6147, 0.4229], ["O", "2i", 0.3331, 0.5719, 0.1881], ["O", "2i", 0.4749, 0.1119, 0.6035], ["N", "2i", 0.007, 0.6625, 0.8316], ["N", "2i", 0.1675, 0.2707, 0.5509]], "relaxed_in": "r²SCAN+rVV10", "starting_structure": "a measured one from the Crystallography Open Database"}, "values": {"band_gap_eV": 4.87, "gap_type": "indirect, but nearly direct", "valence_top_at": "zone-boundary point k = (0, 0, 0.5)", "conduction_bottom_at": "zone-boundary point k = (0.5, 0, 0)", "least_direct_gap_eV": 4.88, "least_direct_gap_at": "zone-boundary point k = (0.5, 0, 0.5)", "band_gap_with_spin_orbit_eV": 4.87}, "ground_state": {"method": "r²SCAN+rVV10", "program": "dft", "energy_above_hull_meV_per_atom": 96, "band_gap_eV": 3.68, "magnetic_order": "none"}, "notes_on_the_results": {"notes": ["Spin–orbit coupling doesn't change the gap in r²SCAN on this structure, and so is taken not to change HSE06's.", "The remaining notes are on the crystal's structure and ground state.", "Its volume ends 6% smaller than in the measured structure from which it began. The calculation leaves out thermal and zero-point expansion."]}, "run_times": {"this_property": ["HSE06 single point with band energies (66 atoms, 12 k-points, bands at 9 k-points): 36 s on 16 vCPUs (AMD EPYC).", "r²SCAN single point, 2 runs (66 atoms): 9 s (24 k-points) and 19 s (84 k-points) on 16 vCPUs (AMD EPYC).", "r²SCAN single point with band energies, 2 runs (66 atoms, 24 k-points): 23 s (bands at 75 k-points) and 27 s (bands at 108 k-points) on 16 vCPUs (AMD EPYC).", "r²SCAN+SOC single point with band energies (66 atoms, 24 k-points, with a search for the band edges over many further k-points): 29 s on 16 vCPUs (AMD EPYC).", "Together these used 38 vCPU-minutes.", "Of these, the runs added for a study of the band edges with spin–orbit coupling (methods run: r²SCAN, r²SCAN+SOC) used 29 vCPU-minutes.", "A calculation may also rest on runs that weren't added for it."]}}